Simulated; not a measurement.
{"formula": "Ca2Ta2O7", "space_group": "C2/m", "property": "point defect", "of": {"defect": "Cl on O's site", "site": ["O", "8j", 0.2265, 0.1588, 0.2055]}, "method": {"name": "HSE06 supercell at one k-point, with the atoms held where r²SCAN left them after a search in PBEsol, and corrected for its size", "program": "VASP 6.6.1, with our DFT code for the band gap and the permittivities, and pydefect 0.10.1 for the correction"}, "notes": ["Only the nearest neighbours are listed, so longer bonds may be left out.", "The remaining notes are on the crystal's structure and ground state.", "In a wide-gap oxide of Ti, V, Nb, Ta, Mo or W, the gap in r²SCAN is typically 0 to 15% below the measured edge of absorption, by our tests."], "caution": "Some of these results are doubtful; see the notes after them.", "structure": {"cell": {"a": 6.709, "b": 9.698, "c": 5.514, "beta": 100.68}, "sites": [["Ca", "4g", 0, 0.3122, 0], ["Ta", "4i", 0.255, 0, 0.3906], ["O", "2c", 0, 0, 0.5], ["O", "4i", 0.4345, 0, 0.707], ["O", "8j", 0.2265, 0.1588, 0.2055]], "relaxed_in": "r²SCAN", "starting_structure": "a calculated one from the Alexandria database"}, "values": {"host_band_gap_eV": 6.25, "stable_charges": [1, 0, -1], "transition_levels": [{"charges": "+1/0", "above_valence_band_eV": 4.43, "below_conduction_band_eV": 1.82}, {"charges": "0/-1", "above_valence_band_eV": 5.5, "below_conduction_band_eV": 0.75}]}, "ground_state": {"method": "r²SCAN", "program": "our DFT code", "energy_above_hull_meV_per_atom": 58, "magnetic_order": "none"}, "notes_on_the_results": {"notes": ["Charges from +1 to −1 were calculated, in a supercell of 66 atoms whose images lie 9.7 Å apart. There, at one mean-value k-point, away from Γ, VASP relaxed 14 defect structures with PBEsol, and then, with r²SCAN, the best at each charge that the defect held. A relaxation stops, often at its first step in the second functional, once it is predicted to gain under 4 meV more in the first or 8 meV in the second, and that gain is counted. One that runs out of steps may have up to 50 meV left. The size correction (after Kumagai and Oba) uses a static permittivity of 6.7 to 14.2 by axis. Of three sites it is on the one that is lowest at a charge of +1, by 0.22 and 0.50 eV in PBEsol. Its other charges were started only there, and on another site its levels may differ.", "VASP then ran HSE06 on three of the defect's structures and on the perfect cell, with the atoms held. Those are the states that were stable in r²SCAN or might become so, and the hybrid hasn't tested any other charge. The valence-band top is the perfect cell's highest level, moved by r²SCAN's step from its k-point to the true top, and the gap of 6.2 eV is HSE06's by our DFT code. These values leave out spin–orbit coupling, which narrows the ground state's gap by 0.05 eV.", "As the Fermi level rises through the gap, the defect's charge goes from +1 to 0, then −1. (+1/0) lies 4.43 eV above the valence-band top and 1.82 eV below the conduction-band bottom. (0/−1) lies 5.50 eV above the valence-band top and 0.75 eV below the conduction-band bottom.", "Counting from the valence-band top, the study from r²SCAN's energies, in the same gap, has (+1/0) at 4.30 eV; (0/−1) at 5.37 eV.", "At a charge of +1, it has 1 Ta at 2.38 Å, 2 Ca at 2.67 to 2.79 Å and 1 O at 2.89 Å, where O had 1 Ta at 1.84 Å, 2 Ca at 2.27 to 2.35 Å and 1 O at 2.71 Å, and lies 0.8 Å off the site. At a charge of 0, with one unpaired electron and 78% of the atoms' spin on one Ta, it has 2 Ta at 2.57 to 2.99 Å, 2 Ca at 2.72 to 2.81 Å and 6 O at 2.95 to 3.13 Å, where O had 1 Ta at 1.84 Å, 2 Ca at 2.27 to 2.35 Å and 3 O at 2.71 to 3.25 Å, and lies 1.2 Å off the site. At a charge of −1, it has 2 Ta at 2.68 to 2.82 Å, 3 Ca at 2.77 to 3.22 Å and 6 O at 2.89 to 3.23 Å, where O had 1 Ta at 1.84 Å, 2 Ca at 2.27 to 2.35 Å and 2 O at 2.71 to 2.87 Å, and lies 1.4 Å off the site.", "In the study in r²SCAN, the last electron at a charge of −1 is bound hardly more deeply, if at all, than one that traps itself in the perfect crystal, which gains 0.74 eV with its self-interaction avoided. So it may belong or pass to the host, and that charge may not be stable. In such a compound of Ta, HSE06's gap may be too wide as well as too narrow, and the levels' depths err with it.", "The remaining notes are on the crystal's structure and ground state.", "The crystal lies 58 meV per atom above another structure of this formula, one built by analogy with a form of Ca₂Nb₂O₇, in space group P2_1.", "Another structure of this formula, a measured one (COD 1001177) in space group Fd-3m, lies 42 meV per atom below the crystal."], "on_the_method": {"known_error": "Twenty donors' levels were 0.13 eV from measured ones on average, but the eight deeper than 0.1 eV were 0.3 off and the worst 1.2."}}, "run_times": {"this_property": ["Our DFT code, r²SCAN single point (11 atoms, 60 k-points): 6 s on 4 vCPUs (AMD EPYC).", "Our DFT code, HSE06 single point with band energies (11 atoms, 30 k-points, bands at 7 k-points): 57 s on 16 vCPUs (AMD EPYC).", "Our DFT code, r²SCAN single point with band energies (11 atoms, 135 k-points, bands at 4 k-points): 7 s on 4 vCPUs (AMD EPYC).", "Our DFT code, r²SCAN DFPT Γ-point phonons, permittivity and Born charges with their ground state (11 atoms, 60 k-points, further k-points of its own for the field's response): 20 s on 16 vCPUs (AMD EPYC).", "pydefect, finite-size charge corrections, 16 runs: 2 to 3 s each on 4 vCPUs, summing to 39 s.", "Its runs, timed or not, include those on the perfect crystal, and the semilocal search for the defect's structures."]}}